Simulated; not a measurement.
{"formula": "Au6Ga2Sn", "space_group": "C2/m", "property": "plasma frequency and Fermi velocity", "method": {"name": "r²SCAN", "program": "The DFT code and BoltzTraP2 26.3.1", "known_error": "In our tests on 28 metals, its plasma frequencies missed the measured ones by 13% in the median and were mostly too high, most of all in the magnets Fe and FeSn, at 1.7 and 2.6 times the measured."}, "notes": ["BoltzTraP2 interpolated the bands from 2452 irreducible k-points. The sums over the Fermi surface are at 300 K, without spin–orbit coupling. The plasma frequency is Drude's, unscreened. All electrons are taken to have one mean free path λ, which isn't calculated. Correlations that make electrons heavier are left out."], "structure": {"cell": {"a": 8.173, "b": 4.613, "c": 9.316, "beta": 100.02}, "sites": [["Au", "4i", 0.098, 0, 0.7138], ["Au", "4i", 0.3511, 0, 0.0883], ["Au", "4i", 0.4079, 0, 0.6217], ["Ga", "4i", 0.2428, 0, 0.3518], ["Sn", "2a", 0, 0, 0]], "relaxed_in": "r²SCAN", "starting_structure": "a calculated one from the Alexandria database"}, "values": {"plasma_frequency_eV": 6.74, "rms_fermi_velocity_1e5_m_per_s": 10.4, "resistivity_times_mean_free_path_1e-16_ohm_m2": 11.7, "lowest_plasma_frequency_eV": 5.31, "highest_plasma_frequency_eV": 7.61, "resistivity_times_mean_free_path_along_best_axis_1e-16_ohm_m2": 9.58, "resistivity_times_mean_free_path_along_worst_axis_1e-16_ohm_m2": 17.4}, "ground_state": {"method": "r²SCAN", "program": "dft", "energy_above_hull_meV_per_atom": 56, "magnetic_order": "none"}, "notes_on_the_results": {"notes": ["The plasma frequency is 7.61 eV along b, 7.07 at 6° from a and 5.31 at 6° from the normal to the ab plane, with a root mean square of 6.74. On their own k-mesh, these sums have 0.31 states per eV and atom at the Fermi level.", "The resistivity times λ is 9.58 × 10⁻¹⁶ Ω m² along b, 10.7 at 6° from a and 17.4 at 6° from the normal to the ab plane, with a harmonic mean of 11.7."]}, "run_times": {"this_property": ["r²SCAN single point with band energies, 9 runs (9 atoms, 288 k-points): from 11 s (bands at 117 k-points) to 29 s (bands at 818 k-points) on 16 vCPUs, summing to 3.1 min.", "BoltzTraP2, band interpolation and Boltzmann transport, 4 runs (9 atoms, 7 bands): from 12 s (323 irreducible k-points) to 35 s (2,452 irreducible k-points) on 4 vCPUs (Intel Xeon), summing to 80 s.", "Together these used 55 vCPU-minutes."]}}